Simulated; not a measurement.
{"formula": "Ru5GaGe4", "space_group": "P4/mmm", "property": "Mössbauer parameters", "of": {"nucleus": "99Ru"}, "method": {"name": "r²SCAN", "program": "dft", "known_error": "In our tests its isomer shifts missed 11 measured ones by 0.06 mm/s on average, of a range of 1.9."}, "notes": ["The parameters are for atoms at rest. Velocities are for the γ ray of 89.4 keV. The coupling is eQVzz, for the excited level's tabulated quadrupole moment Q of +231 mb (Stone, IAEA, INDC(NDS)-0833, 2021). A site's number counts its element's sites in the structure's order.", "The isomer shift is against Ru metal, from the density at the nucleus by a straight line that is fitted to the measured shifts of 11 sites. Four of those are complex ions, which we calculated in salts of our own choice. We haven't compared this nucleus's calculated couplings with measured ones."], "caution": "Some of these results are doubtful; see the notes after them.", "values": {"sites": {"Ru1": {"isomer_shift_mm_per_s": -0.64, "quadrupole_coupling_mm_per_s": -0.02}, "Ru2": {"isomer_shift_mm_per_s": -0.64, "quadrupole_coupling_mm_per_s": -0.05, "Vzz_1e21_V_per_m2": -0.66, "asymmetry": 0, "Vzz_axis": "along c"}, "Ru3": {"isomer_shift_mm_per_s": -0.62, "quadrupole_coupling_mm_per_s": 0.06, "Vzz_1e21_V_per_m2": 0.81, "asymmetry": 0, "Vzz_axis": "along c"}}, "mean_isomer_shift_mm_per_s": -0.63}, "structure": {"cell": {"a": 3.004, "c": 15.029}, "sites": [["Ru", "1a", 0, 0, 0], ["Ru", "2g", 0, 0, 0.1988], ["Ru", "2g", 0, 0, 0.3968], ["Ga", "1d", 0.5, 0.5, 0.5], ["Ge", "2h", 0.5, 0.5, 0.1008], ["Ge", "2h", 0.5, 0.5, 0.3033]], "relaxed_in": "r²SCAN", "starting_structure": "a calculated one from the Alexandria database"}, "ground_state": {"method": "r²SCAN", "program": "dft", "energy_above_hull_meV_per_atom": 22, "magnetic_order": "none"}, "notes_on_the_results": {"notes": ["At Ru1, a coarser mesh of k-points changes the quadrupole coupling by 0.01 mm/s.", "So its gradient, in 10²¹ V/m², isn't given as a value: Vzz = −0.31 along c and η = 0.", "By Löwdin's projections, Ru1's d orbitals hold 7.54 electrons, and dxy + dx²−y² − (dxz + dyz)/2 − dz² is +0.01, with z along the axis of Vzz; Ru2's d orbitals hold 7.54 electrons, and dxy + dx²−y² − (dxz + dyz)/2 − dz² is 0.00, with z along the axis of Vzz; Ru3's d orbitals hold 7.57 electrons, and dxy + dx²−y² − (dxz + dyz)/2 − dz² is −0.02, with z along the axis of Vzz. These counts move charge from anions to cations, so they compare only between sites with like neighbours, and to about 0.03 electron. A positive imbalance makes Vzz more positive, but uneven p orbitals, which aren't counted, often outweigh it."]}, "run_times": {"this_property": ["r²SCAN single point with electric field gradients (10 atoms, 2,888 k-points): 16 s on 16 vCPUs (AMD EPYC).", "r²SCAN single point with electric field gradients (10 atoms, 1,350 k-points): 33 s on 4 vCPUs (AMD EPYC).", "r²SCAN single point (10 atoms, 676 k-points): 29 s on 4 vCPUs (AMD EPYC).", "Together these used 8.4 vCPU-minutes."]}}